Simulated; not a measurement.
{"formula": "Sr3Ag2As4", "space_group": "C2/m", "property": "plasma frequency and Fermi velocity", "method": {"name": "r²SCAN+rVV10", "program": "The DFT code and BoltzTraP2 26.3.1", "known_error": "In our tests on 28 metals, its plasma frequencies missed the measured ones by 13% in the median and were mostly too high, most of all in the magnets Fe and FeSn, at 1.7 and 2.6 times the measured."}, "notes": ["BoltzTraP2 interpolated the bands from 5891 irreducible k-points. The sums over the Fermi surface are at 300 K, without spin–orbit coupling. The plasma frequency is Drude's, unscreened. All electrons are taken to have one mean free path λ, which isn't calculated. Correlations that make electrons heavier are left out."], "structure": {"cell": {"a": 11.601, "b": 4.502, "c": 8.894, "beta": 104.32}, "sites": [["Sr", "2a", 0, 0, 0], ["Sr", "4i", 0.3531, 0, 0.3372], ["Ag", "4i", 0.3678, 0, 0.7229], ["As", "4i", 0.0752, 0, 0.3747], ["As", "4i", 0.2886, 0, 0.9659]], "relaxed_in": "r²SCAN+rVV10", "starting_structure": "a calculated one from the Alexandria database"}, "values": {"plasma_frequency_eV": 1.69, "rms_fermi_velocity_1e5_m_per_s": 4.81, "resistivity_times_mean_free_path_1e-16_ohm_m2": 96.7, "lowest_plasma_frequency_eV": 0.49, "highest_plasma_frequency_eV": 2.56, "resistivity_times_mean_free_path_along_best_axis_1e-16_ohm_m2": 48.9, "resistivity_times_mean_free_path_along_worst_axis_1e-16_ohm_m2": 616}, "ground_state": {"method": "r²SCAN+rVV10", "program": "dft", "energy_above_hull_meV_per_atom": 79, "magnetic_order": "none"}, "notes_on_the_results": {"notes": ["The plasma frequency is 2.56 eV along b, 1.33 at 13° from [10−1] and 0.49 at 3° from [101], with a root mean square of 1.69. On their own k-mesh, these sums have 0.12 states per eV and atom at the Fermi level.", "The resistivity times λ is 48.9 × 10⁻¹⁶ Ω m² along b, 112 at 14° from [10−1] and 616 along [101], with a harmonic mean of 96.7."]}, "run_times": {"this_property": ["r²SCAN+rVV10 single point with band energies, 11 runs (9 atoms, 200 k-points): from 11 s (bands at 112 k-points) to 90 s (bands at 1,964 k-points) on 16 vCPUs, summing to 6.2 min.", "BoltzTraP2, band interpolation and Boltzmann transport, 4 runs (9 atoms, 3 bands): from 3 s (112 irreducible k-points) to 16 s (2,023 irreducible k-points) on 4 vCPUs (Intel Xeon), summing to 26 s.", "BoltzTraP2, band interpolation and Boltzmann transport (9 atoms, 3 bands, 5,891 irreducible k-points): 75 s on 32 vCPUs (Intel Xeon).", "Together these used 2.3 vCPU-hours."]}}